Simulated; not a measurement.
{"formula": "Sc2MgRh2", "space_group": "Immm", "property": "orbital make-up of the electronic states", "method": {"name": "r²SCAN, with Löwdin's projections of the states", "program": "our DFT code", "known_error": "In our tests on 61 crystals, our DFT code and VASP agreed within 0.05 eV on a centre and 1 point on a share nine times in ten, but another choice of orbitals often changes a share by 10 to 60% of itself, and typically moves a centre by 0.1 eV, or by 0.3 for an early metal's d and 0.7 for a metal's p."}, "notes": ["Our DFT code projects the states on free atoms' orbitals, made orthogonal by Löwdin's method, and our own script averages over energy, so counts and shares are approximate.", "A shell's centre is the mean energy of the middle 80% of its filled states, over all its element's atoms, and its marks are the means around their 10% and 90% points. Its count includes its share of the bonds, so a formally empty shell has one too.", "Energies are from the Fermi level, and states are counted down to −12 eV, or −17 for Sc 3d. A shell may have gaps between its marks, so its centre is a mean and needn't be a level. Weight in a distant band can pull a mark far out, and the centre too.", "Densities of states are of both spins, and are converged to about 5%, except beside narrow peaks and in dips. Those at the Fermi level are averaged over about 0.1 eV, so beside a steep edge they take in its tail.", "The rest of the states lies in shells that aren't named, such as most elements' outer s, or in no orbital, as between the atoms. Most metals' empty p shells aren't projected on, so their neighbours' counts and shares take in part of that weight.", "The d shell of Sc is wide enough to take in part of the neighbours' states, so its weight in the filled states and at the Fermi level can be too high."], "structure": {"cell": {"a": 4.19, "b": 5.748, "c": 7.512}, "sites": [["Sc", "4i", 0, 0, 0.297], ["Mg", "2b", 0, 0.5, 0.5], ["Rh", "4g", 0, 0.2707, 0]], "relaxed_in": "r²SCAN", "starting_structure": "a calculated one from the Alexandria database"}, "values": {"filled_shells": {"Sc 3d": {"electrons_per_atom": 1.8, "centre_eV": -2.16, "lower_mark_eV": -3.8, "upper_mark_eV": -0.3}, "Rh 4d": {"electrons_per_atom": 8.6, "centre_eV": -2.53, "lower_mark_eV": -3.7, "upper_mark_eV": -1.3}}, "states_at_the_fermi_level_per_eV_per_atom": 0.56, "mean_states_per_eV_per_atom_in_ranges_from_the_fermi_level": {"−1.5 to 0 eV": 0.57, "−0.3 to 0 eV": 0.52, "0 to 0.3 eV": 0.49, "0 to 1.5 eV": 0.72}, "shares_at_the_fermi_level_percent": {"Sc 3d": 46, "Rh 4d": 20, "the rest": 34}, "states_at_the_fermi_level_per_eV_per_atom_of_its_element": {"Sc 3d": 0.65, "Rh 4d": 0.28}}, "ground_state": {"method": "r²SCAN", "program": "our DFT code", "energy_above_hull_meV_per_atom": 119, "magnetic_order": "none"}, "notes_on_the_results": {"notes": ["Within 1.5 eV of the Fermi level the density of states, per eV and atom and averaged over about 0.1 eV, is highest (1.13) at +1.45 eV. Within 1.5 eV of the Fermi level it is lowest (0.39) at −0.85 eV."]}, "run_times": {"this_property": ["Our DFT code, r²SCAN single point with density of states (5 atoms, 11×11×11 k-mesh, 19×19×19 k-mesh for the density of states): 35 s on 16 vCPUs (Intel Xeon)."]}}